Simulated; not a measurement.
{"formula": "C26H34Cl4NOPPd", "space_group": "P1", "property": "effective masses", "method": {"name": "r²SCAN+rVV10 without spin–orbit coupling or phonons, as the bare bands' conductivity masses, averaged over each edge's carriers at 300 K", "program": "The DFT code and BoltzTraP2 26.3.1"}, "notes": ["A carrier's mass is the harmonic mean over directions.", "The distance to the next band is the least at one k-point, among the states within 0.1 eV of the edge.", "A density-of-states mass gives the effective density of states at 300 K, and can lie under the conductivity mass where a band isn't parabolic.", "Values are capped at 50 mₑ. A heavier mass is only rough, and the interpolation's noise can make it far too light.", "Coordinates of k are in the reciprocal axes of the conventional cell.", "The remaining notes are on the crystal's structure and ground state.", "In a crystal of molecules, the gap in r²SCAN+rVV10 was typically 35 to 45% narrower than by G₀W₀ in our tests."], "caution": "Some of these results are doubtful; see the notes after them.", "structure": {"cell": {"a": 8.186, "b": 8.725, "c": 9.841, "alpha": 92.59, "beta": 101.18, "gamma": 96.25}, "sites": [["N", "1a", 0.006, -0.0046, 0.0005], ["H", "1a", 0.0033, 0.5212, 0.9801], ["H", "1a", 0.0731, 0.7926, 0.9127], ["H", "1a", 0.116, 0.4185, 0.8774], ["H", "1a", 0.1685, 0.9722, 0.7639], ["H", "1a", 0.1886, 0.4304, 0.1873], ["H", "1a", 0.1967, 0.23, 0.2075], ["H", "1a", 0.2363, 0.7295, 0.4416], ["H", "1a", 0.2878, 0.3221, 0.0777], ["H", "1a", 0.2535, 0.0637, 0.5673], ["H", "1a", 0.3042, 0.0223, 0.3425], ["H", "1a", 0.3348, 0.2547, 0.6325], ["H", "1a", 0.3504, 0.9543, 0.12], ["H", "1a", 0.4387, 0.7808, 0.5564], ["H", "1a", 0.4278, 0.0979, 0.7082], ["H", "1a", 0.4172, 0.4643, 0.8387], ["H", "1a", 0.4034, 0.6705, 0.0176], ["H", "1a", 0.4752, 0.1061, 0.0594], ["H", "1a", 0.5589, 0.934, 0.1061], ["H", "1a", 0.549, 0.8406, 0.8043], ["H", "1a", 0.6313, 0.2853, 0.8851], ["H", "1a", 0.6144, 0.7012, 0.2385], ["H", "1a", 0.6926, 0.2722, 0.6536], ["H", "1a", 0.685, 0.9903, 0.9075], ["H", "1a", 0.6696, 0.6012, 0.7122], ["H", "1a", 0.6838, 0.9664, 0.7271], ["H", "1a", 0.7894, 0.7308, 0.9392], ["H", "1a", 0.7837, 0.7354, 0.6266], ["H", "1a", 0.8347, 0.5296, 0.2806], ["H", "1a", 0.8894, 0.6062, 0.7337], ["H", "1a", 0.8945, 0.3889, 0.842], ["H", "1a", 0.96, 0.4076, 0.4573], ["H", "1a", 0.9669, 0.3245, 0.6182], ["H", "1a", 0.9588, 0.9527, 0.6679], ["H", "1a", 1.0273, 0.224, 0.4799], ["Pd", "1a", 0.9855, 0.9378, 0.1957], ["C", "1a", 0.0135, 0.1302, 0.9519], ["C", "1a", 0.0146, 0.2845, 0.0274], ["C", "1a", 0.0378, 0.9758, 0.7707], ["C", "1a", 0.1836, 0.3182, 0.1324], ["C", "1a", 0.33, 0.6946, 0.5249], ["C", "1a", 0.3688, 0.1397, 0.6096], ["C", "1a", 0.4313, 0.0804, 0.3742], ["C", "1a", 0.4852, 0.1465, 0.5092], ["C", "1a", 0.4762, 0.0159, 0.1333], ["C", "1a", 0.5074, 0.4781, 0.9361], ["C", "1a", 0.5009, 0.5947, 0.0356], ["C", "1a", 0.537, 0.0847, 0.279], ["C", "1a", 0.629, 0.3783, 0.9616], ["C", "1a", 0.618, 0.6113, 0.1598], ["C", "1a", 0.6493, 0.2192, 0.5489], ["C", "1a", 0.6742, 0.9049, 0.8205], ["C", "1a", 0.702, 0.1564, 0.3229], ["C", "1a", 0.7479, 0.3944, 0.0864], ["C", "1a", 0.7608, 0.2242, 0.4587], ["C", "1a", 0.7416, 0.5125, 0.185], ["C", "1a", 0.7869, 0.6776, 0.7234], ["C", "1a", 0.8067, 0.7938, 0.848], ["C", "1a", 0.8702, 0.2804, 0.1078], ["C", "1a", 0.9378, 0.2992, 0.5062], ["C", "1a", 0.9861, 0.8772, 0.8831], ["C", "1a", 1.0054, 0.411, 0.9244], ["P", "1a", 0.8493, 0.1383, 0.2125], ["O", "1a", 0.0225, 0.1334, 0.8187], ["Cl", "1a", 0.1399, 0.7276, 0.1777], ["Cl", "1a", 0.234, 0.6676, 0.6719], ["Cl", "1a", 0.3987, 0.5221, 0.4674], ["Cl", "1a", 0.9516, 0.8709, 0.4125]], "relaxed_in": "r²SCAN+rVV10", "starting_structure": "a measured one from the Crystallography Open Database"}, "values": {"electron_mass_mₑ": 37, "electron_masses_by_direction_mₑ": {"along c": 14, "at 8° from b": "over 50", "at 8° from the normal to the bc plane": "over 50"}, "electron_density_of_states_mass_mₑ": 13, "effective_density_of_conduction_states_at_300_K_per_cm3": 1.2e+21, "conduction_bottom_at": "zone-boundary point k = (0.5, −0.5, 0)", "distance_to_the_next_conduction_band_eV": 0.29, "hole_mass_mₑ": "over 50", "hole_masses_by_direction_mₑ": {"at 9° from a": 38, "at 20° from [01−1]": "over 50", "at 18° from [011]": "over 50"}, "hole_density_of_states_mass_mₑ": 14, "effective_density_of_valence_states_at_300_K_per_cm3": 1.4e+21, "valence_top_at": "zone-boundary point k = (0, 0, 0.5)", "distance_to_the_next_valence_band_eV": 0.05}, "ground_state": {"method": "r²SCAN+rVV10", "program": "dft", "energy_above_hull_meV_per_atom": 159, "magnetic_order": "none"}, "notes_on_the_results": {"notes": ["Electrons, whose edge lies at the zone-boundary point k = (0.5, −0.5, 0): 14.1 mₑ along c, 100 at 8° from b and 1000 at 8° from the normal to the bc plane, with a harmonic mean of 36.8. Their density-of-states mass, with all bands and valleys, is 13.3 mₑ. At the edge's own wavevector, the next band lies 0.35 eV higher. Among the states within 0.1 eV of the edge, that vertical distance falls to about 0.29 eV.", "Holes, whose edge lies at the zone-boundary point k = (0, 0, 0.5): 37.6 mₑ at 9° from a, 100 at 20° from [01−1] and 240 at 18° from [011], with a harmonic mean of 74. Their density-of-states mass, with all bands and valleys, is 14.3 mₑ. At the edge's own wavevector, the next band lies 0.09 eV lower. Among the states within 0.1 eV of the edge, that vertical distance falls to about 0.05 eV.", "HSE06 puts the conduction bottom at zone-boundary point k = (0, 0.5, 0), so the electrons' masses may differ from these."], "on_the_method": {"known_error": "We have no test on crystals of molecules or on bands as narrow as its electrons' and holes', whose masses depend strongly on the functional, and whose real carriers often hop as small polarons."}}, "run_times": {"this_property": ["r²SCAN+rVV10 single point with band energies, 4 runs (68 atoms, 18 k-points): from 23 s (bands at 38 k-points) to 3.3 min (bands at 320 k-points) on 16 vCPUs, summing to 5.9 min.", "BoltzTraP2, band interpolation and Boltzmann transport (68 atoms, 8 bands, 78 irreducible k-points): 3 s on 4 vCPUs (Intel Xeon).", "Together these used 95 vCPU-minutes."]}}